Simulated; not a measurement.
{"formula": "MnIrPd6", "space_group": "Fm-3m", "property": "optical response and colour of a metal", "method": {"name": "r²SCAN", "program": "dft", "known_error": "In our tests on 21 metals, its reflectance near 633 nm missed the measured one by 4 percentage points in the median, but by 19 to 28 in copper, TiN and AuAl₂, and in an earlier test by 38 in VN."}, "notes": ["The spectrum is that of independent particles, without local fields or spin–orbit coupling. The free electrons' damping isn't calculated, but taken as 0.1 eV. The transitions between bands are smeared by 0.1 eV, and their lifetimes, which would smooth peaks and dips, are left out.", "A reflectance is a flat surface's at normal incidence, and the colour is that of its mirror reflection in daylight. They and ε are means over polarisations. The film is free-standing and has that mean ε, and the sunlight is AM1.5G. The sphere is far smaller than the wavelength, and a value for a range is a mean over photon energy. The dip is the lowest clear local minimum from 390 to 750 nm, and its place is only rough.", "These are the figures of the magnetic order that is given, and can change much with that order. The plasma energy and colour can be far off if the moments are false. Its magnetic order, with its orbitals, has less symmetry than the structure, and so adds to any difference between polarisations. Domains, or warmth, would average that part out.", "The lowest plasmon is taken as the first energy at which ε₁ rises through zero with an ε₂ under 2, or under 5 if that zero is sharp. The strongest peak of energy loss can lie far higher. Over 8 eV ε₁ often grazes zero, so the plasmon can be many eV wide, and another zero could have counted. Its energy hasn't been tested against measurement.", "The remaining notes are on the crystal's structure and ground state.", "r²SCAN can give a metal moments that are too large, or that the real one lacks, and can choose the wrong order."], "structure": {"cell": {"a": 7.788}, "sites": [["Mn", "4a", 0, 0, 0], ["Ir", "4b", 0.5, 0.5, 0.5], ["Pd", "24d", 0, 0.25, 0.25]], "relaxed_in": "r²SCAN", "starting_structure": "a calculated one from the Open Quantum Materials Database"}, "values": {"unscreened_plasma_energy_of_free_electrons_eV": 5.2, "least_unscreened_plasma_energy_over_polarisations_eV": 5.04, "lowest_plasmon_eV": 21.1, "interband_onset_eV": null, "reflectance_percent": {"450 nm": 58, "550 nm": 64, "633 nm": 71, "650 nm": 72}, "permittivity_at_633_nm": {"ε1": -14, "ε2": 16}, "dip_in_reflectance": {"wavelength_nm": 420, "reflectance_percent": 57}, "interband_ε2": {"0.5 eV": 158, "0.75 eV": 61, "1 eV": 35, "1.25 eV": 27, "1.5 eV": 20, "2 eV": 15, "3 eV": 13, "5 eV": 5.0}, "plasmonic_quality_−ε1/ε2_at_633_nm": 0.88, "colour_CIELAB": {"L*": 84, "a*": 2, "b*": 6, "C*": 6}, "sunlight_absorbed_by_an_opaque_piece_percent": 25, "daylight_through_a_10_nm_film_percent": 26, "absorption_of_a_small_sphere_in_water_um2_per_um3": {"400 to 700 nm": 17, "700 to 1350 nm": 2.8}, "mean_interband_ε2_from_800_to_2500_nm": 49}, "ground_state": {"method": "r²SCAN", "program": "dft", "energy_above_hull_meV_per_atom": 58, "magnetic_order": "antiferromagnetic"}, "notes_on_the_results": {"notes": ["The free electrons' plasma energy is 5.20 eV (5.3 along a, 5.3 along b and 5.0 along c). The mean ε₁ first rises through zero at 8.03 eV, but with an ε₂ of 2.0 that is too damped to count as a plasmon. With such a loss a zero counts only if its width is under a fifth of its energy, and this one's width is 3.69 eV. The lowest zero that is sharp, or has little loss, is the plasmon at 21.10 eV.", "The mean ε₂ of the transitions between bands is already over 1 at 0.3 eV, the lowest energy that is looked at, so no onset is given. A clear window, in which it stays under 1 just above the plasmon, is looked for only where the plasmon lies under 5 eV.", "At 633 nm, depending on the polarisation, the reflectance runs from 69 to 71%, a contrast of 2 points.", "The absorption of a small sphere of it in water has no strong, clear peak between 0.5 and 5 eV, but rises to 105 μm² per μm³ by 5 eV. The sphere's plasmon needs ε₁ near −3.5 and a small ε₂."]}, "run_times": {"this_property": ["r²SCAN single point with independent-particle optics (16 atoms, 512 k-points, 296 bands, k·p interpolation between the k-points, spin-polarised): 5.0 min on 16 vCPUs (AMD EPYC)."]}}